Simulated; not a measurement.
{"formula": "K2SO4", "space_group": "Pnma", "property": "the elastic constants, and the bulk, shear and Young's moduli", "method": {"name": "small strains, starting from the crystal as relaxed in vdW-DF3-opt2", "program": "VASP 6.6.1", "run_in": "vdW-DF3-opt2", "as_run": ["VASP strained the relaxed crystal, in vdW-DF3-opt2."], "in_general": "The cell is strained slightly along each independent direction, its atoms are relaxed, and the elastic constants are read from the stresses, in the ground state's own method and magnetic order. The moduli are Hill's means for a dense polycrystal at 0 K. They say how a perfect crystal gives at first, and nothing of when it yields or breaks. Our DFT code, VASP or ABINIT gives the forces and stresses, and our own scripts fit the constants to them. Outside our DFT code they also relax the atoms, and they correct VASP's stress for its cutoff."}, "notes": ["VASP strained the relaxed crystal, in vdW-DF3-opt2."], "values": {"bulk_modulus_in_GPa": 36, "shear_modulus_in_GPa": 20, "Young's_modulus_in_GPa": 50}, "structure": {"cell": {"a": 7.418, "b": 5.711, "c": 9.993}, "sites": [["K", "4c", 0.0124, 0.25, 0.2012], ["K", "4c", 0.3302, 0.25, 0.91], ["S", "4c", 0.2671, 0.25, 0.5795], ["O", "4c", 0.2009, 0.25, 0.4376], ["O", "4c", 0.4677, 0.25, 0.5838], ["O", "8d", 0.196, 0.0361, 0.6483]], "relaxed_in": "vdW-DF3-opt2", "starting_structure": "a measured one from the Crystallography Open Database"}, "notes_on_the_results": {"notes": ["Elastic constants in GPa (atoms relaxed under strains of about 1%, x along a and y in the plane of a and b): C₁₁ = 68.7, C₁₂ = 23.7, C₁₃ = 22.4, C₂₂ = 59.2, C₂₃ = 20.0, C₃₃ = 63.8, C₄₄ = 14.0, C₅₅ = 22.2, C₆₆ = 21.7.", "A polycrystal, by Hill's mean: bulk modulus 35.9 GPa, shear modulus 19.6 GPa, Young's modulus 49.8 GPa, Poisson's ratio 0.27."]}, "run_times": {"this_calculation": ["The learned potential PET-OMat, finite-difference Hessian to precondition DFT's relaxation, 7 runs (28 atoms): 10 to 12 s each on 4 vCPUs (Intel Xeon), summing to 76 s.", "VASP, vdW-DF3-opt2 relaxation in a fixed cell for the elastic constants, 7 runs (28 atoms, 54 k-points): from 3.8 min (2 steps) to 13 min (4 steps) on 32 vCPUs (AMD EPYC), summing to 64 min.", "Together these used 34 vCPU-hours."]}}